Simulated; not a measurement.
{"formula": "VWRh6", "space_group": "P4/mmm", "property": "Bader charges", "method": {"name": "r²SCAN, with Bader's analysis of the density", "program": "our DFT code", "known_error": "In our tests on over 100 crystals, our DFT code's and VASP's mean charges of an element differed by 0.01 e in the median, and by about 0.3 e at most, in perchlorates, where our DFT code's match a calculation with all the electrons."}, "notes": ["A Bader charge is not an oxidation state: in a salt it's usually smaller, and in an alloy it also counts how the atoms share the space.", "Our own script averages the atoms' charges, and gives any maximum of the density on a bond between two like atoms of a non-metal or metalloid to those atoms.", "Electrons between the atoms, as in an electride, count as an atom's unless the density has a maximum there.", "The values leave out spin–orbit coupling."], "structure": {"cell": {"a": 5.38, "c": 3.806}, "sites": [["V", "1a", 0, 0, 0], ["W", "1c", 0.5, 0.5, 0], ["Rh", "2f", 0, 0.5, 0], ["Rh", "4k", 0.2487, 0.2487, 0.5]], "relaxed_in": "r²SCAN", "starting_structure": "a calculated one from the Alexandria database"}, "values": {"mean_charges_e": {"V": 1.29, "W": 1.12, "Rh": -0.4}, "mean_basin_volumes_Å3": {"V": 9.3, "W": 13.0, "Rh": 14.7}}, "ground_state": {"method": "r²SCAN", "program": "our DFT code", "energy_above_hull_meV_per_atom": 24, "magnetic_order": "none"}, "notes_on_the_results": {"notes": ["The remaining notes are on the crystal's structure and ground state.", "The crystal lies 24 meV per atom above another structure of this formula, one from OQMD in space group P-6m2."]}, "run_times": {"this_property": ["Our DFT code, r²SCAN single point with Bader charges (8 atoms, 784 k-points): 22 s on 4 vCPUs (AMD EPYC)."]}}